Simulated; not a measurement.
{"formula": "Ca3CeTh2P6", "space_group": "C2/m", "property": "band gap", "method": {"name": "HSE06, without phonons or spin–orbit coupling, but for the values that name the coupling", "program": "dft", "known_error": "In our three tests on gaps that end in an empty f level, HSE06 without spin–orbit coupling lay 0 to 1.1 eV above the measured optical gap."}, "notes": ["The change that spin–orbit coupling makes to the gap is from HSE06 made self-consistent with it.", "Coordinates of k are in the reciprocal axes of the conventional cell.", "The remaining notes are on the crystal's structure and ground state.", "r²SCAN leaves the 4f electron of trivalent Ce at the Fermi level, which can make an insulator a metal. A partly filled 4f shell has several states in r²SCAN, and a calculation can end in one that is up to 0.1 eV per atom above the lowest."], "caution": "The crystal's structure or ground state is in some doubt; see the notes after the results.", "structure": {"cell": {"a": 7.218, "b": 12.501, "c": 7.106, "beta": 109.79}, "sites": [["Ca", "2a", 0, 0, 0], ["Ca", "4g", 0, 0.3333, 0], ["Ce", "2d", 0, 0.5, 0.5], ["Th", "4h", 0, 0.1666, 0.5], ["P", "4i", 0.2498, 0, 0.737], ["P", "8j", 0.244, 0.3353, 0.7378]], "relaxed_in": "r²SCAN+rVV10", "starting_structure": "a calculated one from the Alexandria database"}, "values": {"band_gap_eV": 0.95, "gap_type": "indirect", "valence_top_at": "Γ", "conduction_bottom_at": "zone-boundary point k = (0, 1, 0)", "least_direct_gap_eV": 1.26, "least_direct_gap_at": "zone-boundary point k = (0.5, 0.5, −0.5)", "band_gap_with_spin_orbit_eV": 0.91, "least_direct_gap_with_spin_orbit_eV": 1.24}, "ground_state": {"method": "r²SCAN+rVV10", "program": "dft", "energy_above_hull_meV_per_atom": 1, "band_gap_eV": 0.79, "band_gap_with_spin_orbit_eV": 0.75, "magnetic_order": "none"}, "notes_on_the_results": {"notes": ["The remaining notes are on the crystal's structure and ground state.", "Its Ce comes out tetravalent, with no moment, which is doubtful in a compound without N, O, F or Cl: in our tests Ce was trivalent in all 30 such compounds that had a gap and a measured structure, though most of their formulas ask for that. So the real crystal, if it exists, may have moments on Ce, and then a narrower gap or none, whatever the method's usual error."]}, "run_times": {"this_property": ["HSE06 single point with band energies, 2 runs (12 atoms): 60 s (18 k-points, bands at 3 k-points) and 5.2 min (60 k-points, bands at 7 k-points) on 16 vCPUs.", "HSE06+SOC single point with band energies (12 atoms, 18 k-points, bands at 3 k-points): 7.5 min on 16 vCPUs (AMD EPYC).", "Together these used 3.7 vCPU-hours."]}}